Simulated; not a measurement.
{"formula": "Mg3TaIr4", "space_group": "P4/mmm", "property": "Bader charges", "method": {"name": "r²SCAN, with Bader's analysis of the density", "program": "our DFT code", "known_error": "In our tests on over 100 crystals, our DFT code's and VASP's mean charges of an element differed by 0.01 e in the median, and by about 0.3 e at most, in perchlorates, where our DFT code's match a calculation with all the electrons."}, "notes": ["A Bader charge is not an oxidation state: in a salt it's usually smaller, and in an alloy it also counts how the atoms share the space.", "Our own script averages the atoms' charges, and gives any maximum of the density on a bond between two like atoms of a non-metal or metalloid to those atoms.", "Electrons between the atoms, as in an electride, count as an atom's unless the density has a maximum there.", "The values leave out spin–orbit coupling."], "structure": {"cell": {"a": 4.393, "c": 6.215}, "sites": [["Mg", "1a", 0, 0, 0], ["Mg", "1b", 0, 0, 0.5], ["Mg", "1c", 0.5, 0.5, 0], ["Ta", "1d", 0.5, 0.5, 0.5], ["Ir", "4i", 0, 0.5, 0.2532]], "relaxed_in": "r²SCAN", "starting_structure": "a calculated one from the Alexandria database"}, "values": {"mean_charges_e": {"Mg": 1.62, "Ta": 1.67, "Ir": -1.63}, "mean_basin_volumes_Å3": {"Mg": 4.8, "Ta": 12.0, "Ir": 23.4}}, "ground_state": {"method": "r²SCAN", "program": "our DFT code", "energy_above_hull_meV_per_atom": 0, "magnetic_order": "none"}, "run_times": {"this_property": ["Our DFT code, r²SCAN single point with Bader charges (8 atoms, 720 k-points): 18 s on 4 vCPUs (AMD EPYC)."]}}